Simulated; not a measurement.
{"formula": "Y3FeC3", "space_group": "Cmcm", "property": "magnetocrystalline anisotropy and orbital moments", "method": {"name": "r²SCAN with spin–orbit coupling, in the projected form, by second variation, summed by tetrahedra", "program": "dft", "known_error": "On 20 ferromagnetic metals in our tests, given their measured structures and orders, it had the measured easy direction for 16 and the anisotropy constant within a factor of two for 10, but another order can reverse its sign. r²SCAN has no unique form for spins that can tilt. On 60 random magnets with small cells, in the DFT code but with smearing, older PAW data and coarser k-meshes, the spin–orbit part in its multicollinear form, which we trust less, differed from the projected form's by a median of 21%, and had the other sign for 6. In the projected form, second variation came within 10% of self-consistent runs for 56 of the 58 of those that had both."}, "notes": ["The anisotropy is for 0 K, and includes the dipolar energy. We haven't tested the orbital moments against measurements.", "An element's sites are numbered as they come in the structure.", "The remaining notes are on the crystal's structure and ground state.", "r²SCAN puts the magnetic metals Cr, Fe and Co too low in energy beside many of their compounds, so one that has been made can seem unstable, most of all where that element is among its competing phases.", "r²SCAN can give a metal moments that are too large, or that the real one lacks, and can choose the wrong order."], "structure": {"cell": {"a": 8.47, "b": 10.292, "c": 5.093}, "sites": [["Y", "4c", 0, 0.1083, 0.25], ["Y", "8g", 0.2119, 0.3793, 0.25], ["Fe", "4c", 0, 0.6983, 0.25], ["C", "4c", 0, 0.8755, 0.25], ["C", "8g", 0.1984, 0.6288, 0.25]], "relaxed_in": "r²SCAN", "starting_structure": "a calculated one from the Alexandria database"}, "values": {"anisotropy_constant_MJ_per_m3": 0.065, "anisotropy_energy_meV_per_magnetic_atom": 0.045, "easy_axis": "b", "hard_axis": "c", "direction_is_clear_of_the_k_point_error": true, "orbital_moments_μB": {"spins along b": {"Y1": -0.001, "Y2": -0.004, "Fe": 0.03, "C1": 0.002, "C2": -0.003}, "spins along a": {"Y1": -0.006, "Y2": -0.002, "Fe": 0.032, "C1": -0.003, "C2": 0.002}}}, "ground_state": {"method": "r²SCAN", "program": "dft", "energy_above_hull_meV_per_atom": 53, "magnetic_order": "antiferromagnetic"}, "notes_on_the_results": {"notes": ["In the calculated order, spins are opposed in all of the Fe–Fe pairs at 4.81 Å and in all at 5.05 Å. The real crystal's pattern can be another.", "Spin–orbit coupling is added to the collinear state by second variation. In r²SCAN the spin moments within atomic spheres are Y1 ±0.05, Y2 ±0.03, Fe ±1.53, C1 ±0.05, C2 ±0.05 μB.", "The easiest direction is b. Spins along a cost 0.045 meV per magnetic atom more, and along c, the hardest, 0.110. The barrier between the first two is K = 0.065 MJ/m³, to within about 0.024 from the k-points and how they are summed.", "In meV per magnetic atom, the energy along a less that along b is made of +0.046 from spin–orbit coupling in second variation with smearing, −0.002 from removing the smearing and +0.001 from the dipolar fields between the atoms (without a sample's shape). Half the change in each element's spin–orbit energy is Y −0.001, Fe +0.048, C +0.000. That splits what two elements cause together equally between them, and would add up to the first part if second order were exact.", "Orbital moments are means over a site's atoms, projected on orthogonalised (Löwdin) atomic orbitals, in second variation, and positive where parallel to the atom's spin.", "The dipolar part is summed over the spin density of the run without spin–orbit coupling. It leaves out each atom's field on itself, taking an atom to be all the points that lie nearest to it. With touching spheres as the atoms, it would be +0.003 meV per magnetic atom, in place of +0.001.", "In its projected form, r²SCAN sees the spin density only along the direction that is being tested, so a tilt of the spins away from that direction has no exchange field.", "The finest k-mesh has 1,728 points. The directions' energies are summed on it by tetrahedra, which have no smearing but converge more slowly with the k-mesh. The density, the spin and orbital moments and the elements' shares have a Gaussian smearing of 0.1 eV. The PAW data and the cutoff, of 561 eV, are the defaults of the DFT code."]}, "run_times": {"this_property": ["r²SCAN single point (14 atoms, 216 k-points, spin-polarised): 90 s on 4 vCPUs (Intel Xeon).", "NumPy and SciPy, dipolar sum over the spin density: 14 s on 4 vCPUs (Intel Xeon).", "r²SCAN single point with force-theorem magnetic anisotropy, continued from the converged state (14 atoms, 216 k-points, 1,728-point k-mesh for the non-self-consistent bands, spin-polarised): 12 min on 4 vCPUs (Intel Xeon).", "Together these used 54 vCPU-minutes."]}}